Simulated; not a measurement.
{"formula": "Cs2ZnGe3Se8", "space_group": "P2_12_12_1", "property": "relaxed structure and ground state", "method": {"name": "r²SCAN", "program": "dft", "in_general": "The crystal is relaxed with density functional theory in a plane-wave PAW code, using r²SCAN, a meta-GGA functional, with spin. DFT starts from a learned potential's guess (PET-MAD or PET-OMat) where that lies near the starting structure, and from the starting structure too where the guess goes far. A few collinear magnetic orders are tried wherever a moment survives, and the relaxation keeps the starting symmetry unless such an order lowers it. All this is at 0 K, for perfectly ordered crystals, without zero-point energy, spin–orbit coupling, a Hubbard U or long-range dispersion forces."}, "values": {"volume_Å3_per_atom": 31.84, "density_g_per_cm3": 4.4, "formation_energy_eV_per_atom": -0.769, "cohesive_energy_eV_per_atom": 3.25, "band_gap_eV": 1.78, "least_direct_gap_eV": 1.78, "magnetic_order": "none"}, "structure": {"cell": {"a": 7.645, "b": 13.101, "c": 17.803}, "sites": [["Cs", "4a", 0.2395, 0.1957, 0.35], ["Cs", "4a", 0.2479, 0.1265, 0.9453], ["Zn", "4a", 0.0091, 0.9961, 0.6507], ["Ge", "4a", 0.0103, 0.5225, 0.3477], ["Ge", "4a", 0.2331, 0.5496, 0.6801], ["Ge", "4a", 0.2395, 0.5541, 0.0182], ["Se", "4a", 0.0026, 0.9055, 0.0468], ["Se", "4a", 0.003, 0.9107, 0.2604], ["Se", "4a", 0.0136, 0.1104, 0.7611], ["Se", "4a", 0.0164, 0.1075, 0.5379], ["Se", "4a", 0.2295, 0.3737, 0.6411], ["Se", "4a", 0.2398, 0.1242, 0.151], ["Se", "4a", 0.2398, 0.3767, 0.8462], ["Se", "4a", 0.2422, 0.3779, 0.0561]], "relaxed_in": "r²SCAN", "starting_structure": "a measured one from the Crystallography Open Database", "before_relaxation": {"space_group": "P2_12_12_1", "cell": {"a": 7.576, "b": 12.619, "c": 17.654}, "sites": [["Cs", "4a", 0.2452, 0.1851, 0.3484], ["Cs", "4a", 0.2486, 0.1255, 0.9464], ["Zn", "4a", 0.0125, 0.9973, 0.6516], ["Ge", "4a", 0.0114, 0.5195, 0.3476], ["Ge", "4a", 0.2362, 0.549, 0.679], ["Ge", "4a", 0.2377, 0.5607, 0.0168], ["Se", "4a", 0.003, 0.8973, 0.0482], ["Se", "4a", 0.0045, 0.9037, 0.2612], ["Se", "4a", 0.0162, 0.1115, 0.7648], ["Se", "4a", 0.0212, 0.1159, 0.5392], ["Se", "4a", 0.2362, 0.367, 0.6411], ["Se", "4a", 0.2372, 0.1281, 0.1502], ["Se", "4a", 0.2383, 0.3751, 0.8447], ["Se", "4a", 0.241, 0.379, 0.0536]]}}, "measured": ["Measured at an unlisted temperature: a = 7.576 Å, b = 12.619 Å and c = 17.654 Å (Morris et al., Chemistry of Materials, 2013; COD 4001807). The relaxed volume is 5.7% larger. In the measured cell, the relaxed fractional coordinates put every atom within 0.15 Å of its measured place. One Cs atom's nearest Cs in the measured crystal lies at 4.28 Å, and in the relaxed one those two lie 4.55 Å apart. Either the calculation or the measurement may be at fault, since published coordinates are often much less sure than the cell."], "notes_on_the_results": {"notes": ["Relaxed Cs₂ZnGe₃Se₈: space group P2_12_12_1, 56 atoms in the primitive cell, 31.84 Å³ per atom, 4.40 g/cm³", "Neighbours: Cs1 has 10 Se at 3.66 to 4.44 Å and 5 Ge at 4.44 to 4.73 Å [1 more Se at 4.71 Å]. Cs2 has 9 Se at 3.66 to 3.92 Å. Zn has 4 Se (1 at 2.46, 1 at 2.47 and 2 at 2.48 Å) [ZnSe₄ tetrahedron, angles 101 to 114°]. Ge1, Ge2 and Ge3 have 4 Se at 2.30 to 2.43 Å [GeSe₄ tetrahedron, angles 97 to 117°]. Se1 and Se8 have 2 Ge at 2.38 to 2.43 Å (83 to 102° apart) and 3 Cs at 3.78 to 4.23 Å. Se2 has 2 Ge at 2.38 and 2.42 Å (101° apart) and 3 Cs (1 at 3.83, 1 at 3.90 and 1 at 4.44 Å). Se3 and Se6 have 1 Ge at 2.30 to 2.33 Å, 1 Zn at 2.47 to 2.48 Å (Ge–Se–Zn 98 to 106°) and 2 Cs at 3.66 to 3.84 Å. Se4 has 1 Ge at 2.31 Å, 1 Zn at 2.48 Å (Ge–Se–Zn 99°) and 3 Cs (1 at 3.89, 1 at 3.92 and 1 at 3.93 Å). Se5 has 2 Ge at 2.40 and 2.41 Å (83° apart) and 2 Cs at 3.86 and 4.01 Å. Se7 has 1 Ge at 2.32 Å, 1 Zn at 2.46 Å (Ge–Se–Zn 106°) and 1 Cs at 3.72 Å. The shortest Ge–Ge distance is 3.19 Å and Zn–Ge 3.60 Å.", "Formation energy: −0.769 eV per atom, from bcc Cs (space group Im-3m), hcp Zn (space group P6_3/mmc), Ge (space group Fd-3m) and trigonal Se (space group P3_121).", "Magnetism: no moments survive from a start with parallel spins.", "Band gap (r²SCAN): 1.78 eV, direct, at Γ."]}, "run_times": {"this_calculation": ["The learned potential PET-MAD, first guess at the structure, which DFT may not use (56 atoms): 11 s on 4 vCPUs (Intel Xeon).", "r²SCAN single point, 2 runs (56 atoms): 46 s (6 k-points, spin-polarised) and 71 s (45 k-points) on 16 vCPUs (AMD EPYC).", "r²SCAN relaxation (56 atoms, 6 k-points, 7 steps): 1.8 min on 16 vCPUs (AMD EPYC).", "r²SCAN single point with band energies, 2 runs (56 atoms, 6 k-points): 58 s (bands at 4 k-points) and 85 s (bands at 27 k-points) on 16 vCPUs (AMD EPYC).", "Together these used 99 vCPU-minutes."]}}